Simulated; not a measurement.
{"formula": "NaLi3FeH6", "space_group": "R-3m", "property": "refractive index and optical absorption", "method": {"name": "r²SCAN by independent particles, moved to HSE06's gap, without excitons, local fields, phonons or spin–orbit coupling", "program": "dft"}, "notes": ["The onsets share the error of HSE06's gap. In our tests on eight compounds of Cr, Fe, Co or Ni without moments, HSE06's gap was always wider than the measured one, by 0.5 to 2.3 eV, about as much as it lay above plain r²SCAN's.", "Coordinates of k are in the reciprocal axes of the conventional cell.", "The remaining notes are on the crystal's structure and ground state.", "The gap in r²SCAN is typically 20 to 30% too narrow, by our tests."], "caution": "Some of these results are doubtful; see the notes after them.", "structure": {"cell": {"a": 7.733, "c": 5.932}, "sites": [["Na", "3a", 0, 0, 0], ["Li", "9e", 0.5, 0, 0], ["Fe", "3b", 0, 0, 0.5], ["H", "18h", 0.0997, 0.9003, 0.6517]], "relaxed_in": "r²SCAN", "starting_structure": "a calculated one, made by putting other elements into a structure from the Materials Project or the Crystallography Open Database and relaxing it with the learned potential PET-OMat"}, "values": {"refractive_index_at_long_wavelengths": 1.77, "electronic_permittivity": 3.14, "refractive_index_at_589_nm": 1.81, "refractive_index_at_589_nm_by_polarisation": {"across c": 1.82, "along c": 1.81}, "birefringence_at_long_wavelengths": 0.006, "birefringence_at_589_nm": 0.007, "abbe_number": 26, "onset_of_direct_absorption_at_1_per_μm_eV": 4.06, "onset_above_band_gap_eV": 0.37, "onset_of_direct_absorption_at_10_per_μm_eV": 5.19, "direct_absorption_at_589_nm_per_μm": 0, "efficiency_of_an_ideal_solar_cell_0.5_μm_thick_by_direct_absorption_percent": 0.0}, "ground_state": {"method": "r²SCAN", "program": "dft", "energy_above_hull_meV_per_atom": 0, "magnetic_order": "none"}, "notes_on_the_results": {"notes": ["The shift to HSE06's gap, of 1.76 eV, is probably set by d or f levels. It would then be false for the other transitions, and this spectrum far from the real one.", "Every transition is moved up by 1.76 eV, which makes the least direct gap 3.94 eV, as in HSE06. The band gap in HSE06 is 3.70 eV, and without phonons nothing is absorbed between the two.", "The transition across r²SCAN's least direct gap, at the zone-boundary point k = (0, 1, 0.5), is forbidden or nearly so: its Kane energy 2|p|²/m is under 0.01 eV. The first transition at that point whose mean Kane energy is 1 eV or more lies 1.99 eV higher.", "The polarisations' onsets lie close together: their spread, from where one reaches 1 per μm to where all do, is 0.01 eV.", "Up to 11 eV, the mean ε₂, smoothed by 0.1 eV, has peaks of 0.85 at 4.5 eV, 5.4 at 7.1 eV and 4.3 at 9.5 eV.", "If this gap lies between the filled and the empty d levels of Fe, HSE06 may overstate it, since in pyrite it sets such levels over 1 eV farther apart than GW does (Zhang and Jiang, 2021, Front. Chem. 9, 747972). The onsets would then be too high, and the index too low."], "on_the_method": {"known_error": "In our test on pyrite, in which so large a shift was set by d levels, this method put the edge of absorption over 1 eV too high."}}, "run_times": {"this_property": ["HSE06 single point with band energies (11 atoms, 5×5×5 k-mesh, bands at 4 k-points): 10 s on 16 vCPUs (AMD EPYC).", "r²SCAN single point with independent-particle optics (11 atoms, 176 k-points, 52 bands, k·p interpolation between the k-points): 19 s on 4 vCPUs (AMD EPYC).", "r²SCAN single point with independent-particle optics (11 atoms, 176 k-points, 1 k-point for the optics, 20 empty bands): 6 s on 4 vCPUs (AMD EPYC).", "Together these used 4.3 vCPU-minutes."]}}